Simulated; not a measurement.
{"formula": "Au2Zn2Al", "space_group": "Cmc2_1", "property": "Mössbauer parameters", "of": {"nucleus": "197Au"}, "method": {"name": "r²SCAN", "program": "dft", "known_error": "Those of linear gold(I) were 11 to 38% too small, and those of square-planar gold(III) up to 1.9 mm/s off, most of all where the measured one is near zero."}, "notes": ["Spin–orbit coupling is left out, which can move the gradients at and beside Au. In our tests it moved some heavy elements' by next to nothing, and Bi's in Bi₂Se₃ by over half.", "The line was fitted to shifts from −1.47 to +2.45 mm/s, so one outside that range may be further off."], "caution": "The crystal's structure or ground state is in some doubt; see the notes after the results.", "values": {"sites": {"Au1": {"isomer_shift_mm_per_s": null, "quadrupole_splitting_mm_per_s": 1.12, "Vzz_1e21_V_per_m2": 10.5, "asymmetry": 0.15, "Vzz_axis": "at 44° to its shortest bond (to Al)"}, "Au2": {"isomer_shift_mm_per_s": null, "quadrupole_splitting_mm_per_s": 2.46, "Vzz_1e21_V_per_m2": 22.9, "asymmetry": 0.28, "Vzz_axis": "at 80° to its shortest bond (to Al)"}}}, "structure": {"cell": {"a": 4.306, "b": 13.777, "c": 5.515}, "sites": [["Au", "4a", 0, 0.0471, 0], ["Au", "4a", 0, 0.2716, 0.0356], ["Zn", "4a", 0, 0.3379, 0.5548], ["Zn", "4a", 0, 0.4556, 0.1735], ["Al", "4a", 0, 0.1392, 0.4134]], "relaxed_in": "r²SCAN", "starting_structure": "a calculated one from the Alexandria database"}, "ground_state": {"method": "r²SCAN", "program": "dft", "energy_above_hull_meV_per_atom": 46, "magnetic_order": "none"}, "notes_on_the_results": {"notes": ["The parameters are for atoms at rest. Velocities are for the γ ray of 77.3 keV. The splitting has the sign of eQVzz, for the ground level's tabulated quadrupole moment Q of +547 mb (Stone, IAEA, INDC(NDS)-0833, 2021). A site's number counts its element's sites in the structure's order.", "At Au1 the isomer shift comes out as +3.00 mm/s.", "At Au2 the isomer shift comes out as +4.30 mm/s.", "By Löwdin's projections in the DFT code, Au1's d orbitals hold 9.69 electrons, and dxy + dx²−y² − (dxz + dyz)/2 − dz² is −0.02, with z along the axis of Vzz; Au2's d orbitals hold 9.69 electrons, and dxy + dx²−y² − (dxz + dyz)/2 − dz² is −0.08, with z along the axis of Vzz. These counts move charge from anions to cations, so they compare only between sites with like neighbours, and to about 0.03 electron. A positive imbalance makes Vzz more positive, but uneven p orbitals, which aren't counted, often outweigh it.", "The isomer shift is against a source in Pt, from the density at the nucleus by a straight line that is fitted to the measured shifts of 12 sites. It misses those by nearly a fifth of their range, so the shift isn't given as a value.", "The remaining notes are on the crystal's structure and ground state.", "The crystal lies 46 meV per atom above another structure of this formula, one from our own calculations in space group P2_1/m."]}, "run_times": {"this_property": ["r²SCAN single point with electric field gradients (10 atoms, 2,700 k-points): 4.8 min on 4 vCPUs (Intel Xeon).", "r²SCAN single point with electric field gradients on a coarser k-mesh as a check (10 atoms, 1,200 k-points): 2.2 min on 4 vCPUs (Intel Xeon).", "r²SCAN single point (10 atoms, 576 k-points): 78 s on 4 vCPUs (AMD EPYC).", "Together these used 34 vCPU-minutes."]}}